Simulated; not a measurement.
{"material": "amorphous Ta₀.₉Sr₀.₁O₂.₃₅ on GaN", "family": "amorphous insulators on GaN and silicon carbide", "design": {"channel": "GaN", "host": "Ta", "guest": "Sr", "share": 0.1, "nitrogen": 0}, "what": "one cell of amorphous Ta₀.₉Sr₀.₁O₂.₃₅", "formula": "Sr3Ta26O68", "method": "Quenched from the melt with the learned potential PET-MAD, which also gave the vibrations, and relaxed with its cell in r²SCAN (our DFT code). The gap with vibrations is from one snapshot, so its difference from the gap at rest is noisy. A gap is at Γ. It passes over one filled level for every 20 anions, and up to as many empty ones that are spread over fewer than ten atoms. The optical permittivity is from r²SCAN in VASP.", "check_against_measurements": {"summary": "Barriers for holes were compared with 18 photoemission values from three groups, mostly of simple oxides on GaN. A change of insulator within one group's values was 0.63 eV off, against 1.03 eV for predicting no change, but among the metal oxides alone it was hardly better than predicting no change. Barriers for electrons failed the same check (1.6 eV off, no better than no change), and oxynitrides, the interface's own dipole and the other properties are unchecked.", "properties": {"barrier for holes": {"bar": "missed, with an error in a change of 0.63 eV, where 0.5 was allowed and predicting no change gives 1.03", "least_change_taken_as_resolved": "0.65 eV"}}, "failed": {"barrier for electrons": "an error in a change of 1.63 eV, against a bar of 0.50 and 1.60 for predicting no change"}}, "known_limit": "Against 12 measured cases on GaN and SiC, ten of this method's conduction edges were within about 0.8 eV, as often high as low. MgO's was about 3 eV too low, and that of an oxide of Al and Ti 1.5 eV too high. So a change in the barrier for electrons between insulators was no better than predicting none.", "caveats": ["By our own rule, a cell is partly crystallised if its cations' strongest Bragg peak is over half a perfect crystal's. Glassy ones have 0.15 to 0.4 of it, and some lie between.", "The hybrid's gaps of these glasses can miss those of real films by about 2 eV either way. Silica's is 9.9 eV against a measured 8.9 (Afanas'ev and Stesmans, 2000), and MgO's barriers on GaN are 2.3 eV for holes and 0.1 for electrons, against a measured 1.2 and 2.8 (Supardan and colleagues, 2019)."], "quench_ps": 14.4, "partly_crystallised": false, "density_g_cm3": 6.527, "optical_permittivity_zz": 3.634, "gap_ev": {"r2scan": 3.973, "hse06": 5.041, "dielectric_dependent_pbe0": 6.043, "dielectric_dependent_pbe0_with_vibrations": 5.881}, "cations": {"Sr": {"anions_around": 6.333, "median_bond_angstrom": 2.631}, "Ta": {"anions_around": 5.308, "median_bond_angstrom": 1.939}}, "largest_force_left_ev_angstrom": 0.039, "structure_from_learned_potential": {"lattice_angstrom": [[11.464, 0.0, 0.0], [0.0, 11.464, 0.0], [0.0, 0.0, 11.464]], "sites_fractional": [["Sr", 0.7161, 0.0466, 0.2156], ["O", 0.1054, 0.5621, 0.9057], ["O", 0.8742, 0.6109, 0.0577], ["O", 0.2057, 0.8838, 0.9261], ["Ta", 0.0897, 0.5543, 0.7408], ["Ta", 0.7527, 0.5205, 0.991], ["Ta", 0.1529, 0.8507, 0.0746], ["Ta", 0.9814, 0.933, 0.4344], ["O", 0.3159, 0.1632, 0.5789], ["O", 0.4906, 0.7427, 0.8633], ["O", 0.9991, 0.8334, 0.5812], ["Ta", 0.0096, 0.1282, 0.1602], ["O", 0.6723, 0.2215, 0.9182], ["O", 0.8448, 0.3156, 0.7708], ["O", 0.9604, 0.0413, 0.2872], ["Ta", 0.1694, 0.0032, 0.8024], ["Ta", 0.2726, 0.7745, 0.5983], ["O", 0.8381, 0.8144, 0.885], ["Ta", 0.7229, 0.4065, 0.7018], ["O", 0.9848, 0.8309, 0.0929], ["O", 0.2457, 0.1185, 0.897], ["O", 0.4526, 0.4426, 0.2553], ["O", 0.5236, 0.2263, 0.5148], ["O", 0.0977, 0.3872, 0.7453], ["O", 0.2293, 0.6353, 0.7086], ["Ta", 0.2185, 0.5325, 0.0277], ["O", 0.8226, 0.0814, 0.8509], ["O", 0.0138, 0.7842, 0.3613], ["Ta", 0.6515, 0.0936, 0.8208], ["Ta", 0.6615, 0.2585, 0.4467], ["Sr", 0.4362, 0.5613, 0.7724], ["O", 0.9636, 0.6677, 0.7553], ["O", 0.6945, 0.5597, 0.2696], ["O", 0.4104, 0.4153, 0.5776], ["Ta", 0.7018, 0.5876, 0.4416], ["Ta", 0.6084, 0.4264, 0.2294], ["O", 0.429, 0.7262, 0.6216], ["Ta", 0.4295, 0.2566, 0.6638], ["O", 0.6063, 0.4286, 0.4195], ["O", 0.7023, 0.102, 0.66], ["Ta", 0.175, 0.2668, 0.8519], ["O", 0.8631, 0.1577, 0.0883], ["O", 0.5118, 0.0615, 0.1649], ["O", 0.8147, 0.9052, 0.412], ["O", 0.7109, 0.1058, 0.4201], ["O", 0.7729, 0.321, 0.551], ["Ta", 0.4157, 0.9541, 0.2235], ["O", 0.2436, 0.9126, 0.6871], ["O", 0.2551, 0.506, 0.408], ["O", 0.6616, 0.738, 0.4685], ["O", 0.0294, 0.5436, 0.5801], ["O", 0.6236, 0.4479, 0.068], ["Ta", 0.5673, 0.8131, 0.9774], ["O", 0.3221, 0.3158, 0.7713], ["Ta", 0.8557, 0.226, 0.9246], ["Ta", 0.9217, 0.824, 0.7296], ["O", 0.4794, 0.6193, 0.4302], ["O", 0.498, 0.1413, 0.7576], ["O", 0.0952, 0.0283, 0.0747], ["O", 0.1277, 0.025, 0.4492], ["O", 0.3396, 0.0628, 0.3342], ["O", 0.3598, 0.5485, 0.9668], ["O", 0.2199, 0.4575, 0.1782], ["O", 0.1998, 0.3659, 0.9734], ["O", 0.8598, 0.6126, 0.4359], ["Ta", 0.8401, 0.7765, 0.0389], ["O", 0.5738, 0.3564, 0.7215], ["Ta", 0.167, 0.3813, 0.3128], ["Sr", 0.9778, 0.2392, 0.6042], ["O", 0.8384, 0.3827, 0.9988], ["Ta", 0.5026, 0.8027, 0.4771], ["O", 0.0178, 0.9369, 0.8011], ["Ta", 0.4093, 0.4719, 0.4236], ["O", 0.0194, 0.2234, 0.9203], ["O", 0.7036, 0.5369, 0.6012], ["O", 0.728, 0.5176, 0.8292], ["Ta", 0.0294, 0.6299, 0.4373], ["O", 0.7263, 0.8708, 0.1027], ["O", 0.0466, 0.5019, 0.3382], ["O", 0.2548, 0.9058, 0.1866], ["O", 0.1855, 0.6905, 0.0873], ["O", 0.3096, 0.2968, 0.3602], ["O", 0.7776, 0.8641, 0.6621], ["O", 0.1117, 0.2632, 0.4371], ["O", 0.6081, 0.9571, 0.8997], ["O", 0.5128, 0.8631, 0.321], ["Ta", 0.2424, 0.1481, 0.435], ["O", 0.4569, 0.8432, 0.0902], ["O", 0.6696, 0.2772, 0.2723], ["Ta", 0.7437, 0.9832, 0.5461], ["O", 0.1732, 0.7, 0.495], ["O", 0.0928, 0.2602, 0.209], ["O", 0.5766, 0.9301, 0.5442], ["O", 0.6744, 0.6811, 0.0036], ["O", 0.1185, 0.14, 0.7237], ["O", 0.9073, 0.0423, 0.5513], ["O", 0.3405, 0.8541, 0.4706]]}, "structure_after_r2scan": {"lattice_angstrom": [[11.786, -0.151, -0.012], [-0.151, 11.086, 0.192], [-0.012, 0.192, 11.796]], "sites_fractional": [["Sr", 0.7018, 0.053, 0.2135], ["O", 0.109, 0.5573, 0.904], ["O", 0.8669, 0.6076, 0.0466], ["O", 0.1783, 0.8748, 0.9303], ["Ta", 0.0977, 0.5527, 0.7433], ["Ta", 0.7409, 0.5165, 0.9952], ["Ta", 0.1406, 0.8491, 0.08], ["Ta", 0.9897, 0.9273, 0.4377], ["O", 0.3144, 0.1747, 0.5658], ["O", 0.4961, 0.7534, 0.8749], ["O", 0.0055, 0.8316, 0.5817], ["Ta", 0.9948, 0.1209, 0.1607], ["O", 0.6797, 0.26, 0.8436], ["O", 0.8693, 0.3383, 0.772], ["O", 0.9534, 0.0345, 0.2914], ["Ta", 0.1649, 0.9963, 0.8024], ["Ta", 0.2863, 0.7789, 0.6082], ["O", 0.8475, 0.8111, 0.8792], ["Ta", 0.7218, 0.397, 0.7189], ["O", 0.9742, 0.8283, 0.0964], ["O", 0.2417, 0.1091, 0.8995], ["O", 0.4721, 0.4472, 0.2873], ["O", 0.5242, 0.2222, 0.5124], ["O", 0.1093, 0.3834, 0.7454], ["O", 0.236, 0.6371, 0.7181], ["Ta", 0.2153, 0.529, 0.0271], ["O", 0.8094, 0.0859, 0.864], ["O", 0.0419, 0.7858, 0.365], ["Ta", 0.6493, 0.0969, 0.8048], ["Ta", 0.6662, 0.2488, 0.4608], ["Sr", 0.4462, 0.5688, 0.7877], ["O", 0.9664, 0.6536, 0.752], ["O", 0.7241, 0.5673, 0.2861], ["O", 0.3909, 0.4222, 0.5494], ["Ta", 0.7418, 0.5833, 0.4549], ["Ta", 0.6247, 0.4357, 0.2576], ["O", 0.4346, 0.7163, 0.6201], ["Ta", 0.4322, 0.2684, 0.6529], ["O", 0.6529, 0.4285, 0.4357], ["O", 0.7044, 0.0617, 0.6651], ["Ta", 0.187, 0.2637, 0.8486], ["O", 0.8604, 0.1504, 0.0803], ["O", 0.5028, 0.0778, 0.1616], ["O", 0.8259, 0.8781, 0.4188], ["O", 0.7138, 0.0936, 0.4227], ["O", 0.7605, 0.2878, 0.5836], ["Ta", 0.4098, 0.9624, 0.2197], ["O", 0.2511, 0.9108, 0.7019], ["O", 0.2071, 0.5234, 0.3971], ["O", 0.6371, 0.6975, 0.4707], ["O", 0.0525, 0.5387, 0.5799], ["O", 0.6299, 0.4501, 0.0974], ["Ta", 0.5695, 0.8242, 0.9879], ["O", 0.3278, 0.3138, 0.7654], ["Ta", 0.8671, 0.234, 0.914], ["Ta", 0.9243, 0.8129, 0.7236], ["O", 0.4213, 0.6416, 0.4089], ["O", 0.5011, 0.1462, 0.7399], ["O", 0.0927, 0.0297, 0.0857], ["O", 0.1295, 0.025, 0.4502], ["O", 0.3302, 0.0707, 0.3254], ["O", 0.3538, 0.559, 0.9739], ["O", 0.2118, 0.456, 0.1781], ["O", 0.2092, 0.3588, 0.9711], ["O", 0.8922, 0.6335, 0.4519], ["Ta", 0.8355, 0.7793, 0.0308], ["O", 0.5588, 0.3816, 0.6922], ["Ta", 0.1321, 0.3819, 0.3035], ["Sr", 0.9833, 0.2424, 0.6072], ["O", 0.8241, 0.3745, 0.9976], ["Ta", 0.4961, 0.7957, 0.4698], ["O", 0.013, 0.9402, 0.786], ["Ta", 0.3641, 0.4843, 0.407], ["O", 0.0225, 0.2233, 0.9122], ["O", 0.7532, 0.5235, 0.6116], ["O", 0.7008, 0.5119, 0.8395], ["Ta", 0.0581, 0.6227, 0.4381], ["O", 0.7255, 0.8833, 0.085], ["O", 0.0166, 0.4926, 0.333], ["O", 0.259, 0.9035, 0.1728], ["O", 0.1701, 0.684, 0.0904], ["O", 0.2879, 0.3164, 0.3538], ["O", 0.7857, 0.8335, 0.6521], ["O", 0.1027, 0.2588, 0.4281], ["O", 0.5952, 0.9786, 0.9102], ["O", 0.5054, 0.8778, 0.3223], ["Ta", 0.2423, 0.1536, 0.4286], ["O", 0.4649, 0.846, 0.1003], ["O", 0.6744, 0.2762, 0.2876], ["Ta", 0.7535, 0.9612, 0.5363], ["O", 0.1886, 0.7119, 0.5069], ["O", 0.061, 0.2685, 0.2011], ["O", 0.5944, 0.9106, 0.5324], ["O", 0.6732, 0.6838, 0.007], ["O", 0.1276, 0.143, 0.7238], ["O", 0.9074, 0.0399, 0.5442], ["O", 0.3558, 0.8785, 0.4922]]}, "run_times": ["r²SCAN and HSE06 on the channel's crystal in our DFT code (4 atoms): 11 s on 16 vCPUs (Intel Xeon).", "melt, quench and vibrations of the glass with PET-MAD, 6 runs (97 atoms): 2,061 to 2,220 s each on 4 vCPUs (AMD EPYC).", "r²SCAN relaxation of the glass in our DFT code, 6 runs (97 atoms): 237 to 556 s each on 16 vCPUs (AMD EPYC, Intel Xeon).", "levels of the glass in our DFT code, once with HSE06 and twice with dielectric-dependent PBE0, 6 runs (97 atoms): 220 to 418 s each on 16 vCPUs (AMD EPYC, Intel Xeon).", "melt and quench of the insulator on the channel with PET-MAD, 10 runs (281 atoms): 692 to 2,181 s each on 16 vCPUs (AMD EPYC, Intel Xeon).", "r²SCAN relaxation of the stack in our DFT code, 10 runs (371 atoms): 434 to 708 s each on 16 vCPUs (AMD EPYC, Intel Xeon)."]}